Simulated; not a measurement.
{"formula": "Ba2Pt", "space_group": "R-3m", "property": "shifts of the vibrations at Γ with pressure", "method": {"name": "harmonic modes at Γ, from force constants by displacements in r²SCAN+rVV10, in cells with 2% less and more volume, with the shape and atoms relaxed", "program": "The DFT code, with our own scripts for the modes and their slopes", "known_error": "In our only test on a metal, Sb, the slope was nearly twice the measured one, while in 14 insulators without moments, half of 62 measured slopes, all under 10 cm⁻¹ per GPa, were met within 0.4."}, "notes": ["A Grüneisen parameter is −d ln ν/d ln V, and a slope is that times the frequency over the bulk modulus, both at zero pressure and 0 K.", "In our tests, two codes' Grüneisen parameters differed by up to 0.15 for lines above 170 cm⁻¹, and mostly by up to 0.4 for those from 90 to 150, and none under 90 was compared. For a line near 90 cm⁻¹ that pressure softens fast, they were −5.9 and −4.4.", "In our tests on 20 non-magnetic metals in r²SCAN, 1.5 times the k-points along each axis changed the highest line's Grüneisen parameter by 3% or less in 18, and by 10 and 14% in the other two.", "The k-points can move a metal's low modes far: in our tests a denser mesh raised one by half in one metal, and made a large imaginary one real in another.", "The values leave out spin–orbit coupling."], "caution": "Some of these results are doubtful; see the notes after them.", "structure": {"cell": {"a": 4.553, "c": 22.26}, "sites": [["Ba", "6c", 0, 0, 0.2583], ["Pt", "3a", 0, 0, 0]], "relaxed_in": "r²SCAN+rVV10", "starting_structure": "a calculated one from the Materials Cloud three-dimensional crystals database, as copied in the data set Massive Atomic Diversity"}, "values": {"highest_mode_slope_cm-1_per_GPa": 7.8, "highest_mode_gruneisen_parameter": 1.0, "least_gruneisen_parameter_of_modes_from_50_cm-1": 0.1, "modes": [{"frequency_cm-1": 65, "symmetry": "Eg", "allowed_in": "Raman", "gruneisen_parameter": 0.8, "slope_cm-1_per_GPa": 3.5, "kinetic_energy_and_motion": "Ba 100%"}, {"frequency_cm-1": 85, "symmetry": "Eu", "allowed_in": "infrared", "gruneisen_parameter": 0.7, "slope_cm-1_per_GPa": 4.4, "kinetic_energy_and_motion": "Pt 58%, Ba 42%"}, {"frequency_cm-1": 94, "symmetry": "A2u", "allowed_in": "infrared", "gruneisen_parameter": 0.1, "slope_cm-1_per_GPa": 0.9, "kinetic_energy_and_motion": "Pt 58%, Ba 42%"}, {"frequency_cm-1": 105, "symmetry": "A1g", "allowed_in": "Raman", "gruneisen_parameter": 1.0, "slope_cm-1_per_GPa": 7.8, "kinetic_energy_and_motion": "Ba 100%"}], "bulk_modulus_GPa": 14, "percent_change_of_axes_for_1_percent_of_volume": {"a": 0.15, "c": 0.71}}, "ground_state": {"method": "r²SCAN+rVV10", "program": "dft", "energy_above_hull_meV_per_atom": 0, "magnetic_order": "none"}, "notes_on_the_results": {"notes": ["If it's really a metal, free electrons largely hide the infrared lines.", "A separate calculation of its harmonic spectrum, by frozen waves, found no imaginary mode at its own wavevectors.", "The remaining notes are on the crystal's structure and ground state.", "Only estimates put some other structures of this formula higher, so one may still be lower. They rest partly on a stored DFT result in the DFT code's r²SCAN, shifted by a fit to the scale of the DFT code's r²SCAN+rVV10, and partly on a structure that a learned potential relaxed, and DFT didn't."]}, "run_times": {"this_property": ["r²SCAN+rVV10 relaxation in a fixed cell, 7 runs (3 atoms, 1,728 k-points): from 8 s to 12 s (both of those: 1 step) on 16 vCPUs (AMD EPYC), summing to 71 s.", "r²SCAN+rVV10 finite-difference Γ-point phonons with their ground state, 3 runs (3 atoms, 1,728 k-points): 74 to 85 s each on 16 vCPUs (AMD EPYC), summing to 4.0 min.", "Together these used 83 vCPU-minutes."]}}